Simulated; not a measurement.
{"material": "amorphous SiO₂/largely crystalline HfO₂ with an oxide layer of 75% Ce and 25% Ga", "family": "dipole layers between amorphous silica and largely crystalline hafnia", "design": {"dopant": "Ce", "codopant": "Ga", "share": 25}, "added_cations_1e14_per_cm2": {"Ce": 5.44, "Ga": 1.81}, "method": "Learned potentials made this structure. NEP89 quenched the two films, and PET-MAD relaxed them, and then, with every mass set to 25 u, melted the middle of the stack at 5000 K, held it at 3200 K for 4.5 ps, cooled it to 1400 K in 9 ps and then to 100 K, and relaxed it. r²SCAN at 500 eV (PAW, Γ point, dipole correction) then relaxed it for up to 12 steps, towards 0.12 eV/Å. Atoms tagged 0 stayed where the potentials put them, and those tagged 2 moved as one body. The undoped stacks' and crystalline oxides' values were calculated beforehand in the DFT code, with the same PAW files. A threshold shift is the vacuum step of a blank, which is the same stack with a layer of HfO₂, less this stack's.", "check_against_measurements": "This method missed its check: for six elements, differences between mean shifts were 0.32 V off, where 0.25 was allowed and predicting no change gives 0.44. That supports a large change's direction, and not its size. The other quantities are unchecked. No measured shift was compared for Ce. No measured shift was compared for Ga.", "limits": "There is no silicon channel, gate metal or fixed charge, and the layer was put at the interface by hand. The potentials have no explicit long-range electrostatics. PET-MAD's energies favour large dipoles more than r²SCAN's do, so it probably exaggerates differences between layers. The slab's free faces can set its gap. The melt's height is fixed by an assumed volume for each oxide, which the added thickness mostly repeats.", "note": "This is one small glass. Its step scatters from glass to glass by 0.6 to 1.2 V, depending on the layer, so only the mean of many is a prediction. A state's shares are as the DFT code divides it among the atoms, and another division would give other shares.", "zero_of_the_shifts": "The blank only adds HfO₂ to HfO₂, which should shift nothing, yet its vacuum step lies 0.26 ± 0.05 V from that of the stack with no layer, for an unknown cause. So the zero of these shifts is unsure by about that much, and those from the blank were mostly more negative than the measured ones.", "threshold_shift_of_all_cells_V": {"mean": -0.463, "standard_error": 0.065, "cells": 123, "mean_from_the_stack_with_no_layer": -0.201}, "r2SCAN": {"vacuum_step_hafnia_less_silica_eV": -1.319, "slab_gap_eV": 1.72, "highest_filled_state_shares": {"O": 0.92, "Si": 0.0, "Hf": 0.03, "Ce": 0.03, "Ga": 0.01}, "lowest_empty_state_shares": {"O": 0.03, "Si": 0.0, "Hf": 0.0, "Ce": 0.97, "Ga": 0.0}, "threshold_shift_V": 0.043, "largest_force_left_eV_per_angstrom": 0.826, "dopants": {"Ce": {"effective_coordination_number": 5.09, "oxygen_bond_angstrom": 2.237, "share_of_its_oxygens_on_Si": 0.54, "share_of_its_oxygens_on_Hf": 0.33}, "Ga": {"effective_coordination_number": 4.4, "oxygen_bond_angstrom": 1.9, "share_of_its_oxygens_on_Si": 0.33, "share_of_its_oxygens_on_Hf": 0.56}}, "Si_O_Si_bridges": 40, "oxygens_on_one_Si": 16, "O_O_bonds": 0}, "structure_from_the_learned_potentials": {"cell_angstrom": [10.5, 10.5, 29.0], "elements": "O O O O O O Si O Si Si Si O O O O O Si Si Si O O O O O O Si Si Si O O O Si O O O O Si O O O O Si O O O O Si Si O O Si Si O O Si O O O O O Si Si Si Si O O O Si O O O Si O O Hf O O Hf Hf Hf O O O Hf O O O O Hf O O O Hf O O Hf O O O O Hf O Hf O O Hf O O O O O O Hf Hf Hf O Hf Hf O O O Hf Hf O Hf O O O Hf O Hf O O O O O O O O Hf Hf O O Hf O Ce O Ce O Ce O O O Ce O O O O Ga Ce Ga O O Ce O O O", "tags": "01000110010010111010110110011101111010000110111101110000110000011010101022221112112112212212212122211122122221112211111112221112121121212122221111111111111111111111111", "positions_angstrom": [[2.609, 7.785, 8.069], [6.137, 6.258, 11.425], [5.663, 5.964, 8.286], [4.306, 8.141, 6.121], [8.296, 1.01, 5.958], [7.547, 10.481, 12.281], [1.286, 3.93, 11.826], [8.242, 5.737, 7.281], [5.286, 4.387, 8.22], [8.942, 3.872, 11.259], [10.488, 8.053, 6.235], [6.395, 3.799, 7.211], [5.261, 9.057, 14.754], [2.153, 3.563, 5.501], [5.217, 4.115, 9.837], [1.22, 9.669, 9.33], [2.176, 6.651, 11.321], [8.825, 5.439, 5.795], [1.274, 8.114, 8.89], [3.838, 4.085, 7.558], [4.949, 9.355, 11.774], [1.478, 4.017, 10.182], [0.274, 1.742, 5.791], [0.752, 9.289, 14.379], [1.897, 4.838, 18.317], [6.728, 1.001, 6.288], [0.624, 3.317, 6.035], [4.424, 0.402, 11.696], [7.855, 6.871, 9.484], [8.094, 8.119, 11.612], [6.477, 1.127, 7.916], [5.818, 0.159, 9.07], [7.752, 2.964, 11.801], [7.042, 9.836, 9.758], [4.669, 4.32, 12.448], [6.797, 8.0, 7.305], [0.416, 3.282, 9.181], [1.538, 8.068, 5.717], [9.853, 0.628, 7.985], [2.889, 5.972, 6.046], [6.051, 10.086, 5.864], [9.222, 6.552, 15.414], [0.696, 1.737, 9.681], [4.785, 4.361, 5.141], [7.194, 2.306, 19.975], [1.207, 7.065, 10.102], [3.916, 6.04, 15.4], [0.046, 0.284, 9.4], [9.567, 6.902, 5.497], [9.399, 3.67, 9.682], [8.046, 9.656, 11.018], [7.698, 6.656, 11.058], [9.976, 4.324, 5.465], [4.895, 9.647, 8.185], [7.15, 6.618, 8.098], [6.222, 2.207, 5.304], [1.531, 5.476, 12.223], [3.689, 6.2, 10.874], [7.487, 4.775, 5.032], [0.604, 3.731, 7.589], [3.409, 4.463, 6.024], [5.507, 8.925, 6.867], [6.265, 3.812, 5.59], [4.935, 5.124, 11.104], [3.631, 4.467, 15.47], [0.049, 7.833, 7.887], [10.225, 6.541, 14.139], [2.859, 7.511, 6.486], [8.643, 5.452, 11.517], [9.984, 9.557, 5.886], [8.149, 2.569, 17.659], [9.77, 0.587, 6.378], [8.883, 3.726, 21.954], [1.89, 8.977, 21.961], [7.134, 10.391, 22.439], [3.634, 1.331, 23.968], [7.888, 7.972, 18.076], [3.691, 0.842, 18.747], [1.906, 3.479, 19.789], [5.385, 2.478, 23.542], [2.087, 2.048, 18.314], [3.741, 4.828, 20.189], [3.639, 9.022, 23.919], [0.428, 0.802, 18.491], [7.24, 7.614, 20.46], [1.887, 6.255, 22.151], [7.136, 6.582, 23.964], [10.392, 7.626, 19.784], [7.135, 5.14, 22.438], [1.886, 3.727, 21.957], [10.468, 2.434, 19.631], [5.388, 3.724, 21.955], [3.635, 10.39, 22.443], [9.02, 10.411, 18.376], [8.885, 8.975, 21.958], [7.151, 3.913, 16.603], [0.137, 6.581, 23.966], [5.384, 1.003, 22.154], [7.136, 1.332, 23.964], [0.158, 4.853, 20.284], [0.233, 6.092, 18.491], [3.718, 2.332, 20.14], [8.884, 2.478, 23.539], [3.637, 3.773, 23.913], [5.341, 1.933, 18.19], [1.888, 7.726, 23.544], [1.886, 1.005, 22.153], [0.135, 1.333, 23.966], [3.637, 6.58, 23.964], [5.375, 6.412, 14.721], [7.048, 4.857, 20.341], [3.618, 7.639, 20.144], [0.136, 10.392, 22.442], [3.636, 5.14, 22.438], [8.771, 8.865, 19.798], [2.041, 10.028, 18.383], [5.466, 3.426, 19.766], [3.576, 6.233, 18.672], [5.304, 9.832, 18.217], [8.736, 5.19, 18.481], [4.009, 6.8, 16.797], [5.386, 7.727, 23.54], [1.886, 2.478, 23.542], [0.135, 9.023, 23.917], [5.45, 8.645, 19.928], [5.548, 7.032, 18.654], [2.765, 1.381, 14.811], [8.886, 1.002, 22.151], [1.826, 8.704, 19.867], [5.384, 8.975, 21.955], [7.069, 0.81, 18.341], [7.059, 10.164, 20.17], [5.386, 6.252, 22.149], [9.353, 0.951, 14.201], [7.133, 9.024, 23.914], [0.253, 0.683, 16.516], [7.136, 3.775, 23.916], [2.875, 6.888, 14.484], [0.133, 3.774, 23.913], [0.135, 5.142, 22.439], [8.886, 7.727, 23.542], [8.886, 6.254, 22.152], [0.21, 10.123, 20.29], [8.79, 3.585, 19.786], [10.191, 6.786, 16.707], [1.316, 0.773, 13.574], [10.258, 3.47, 12.143], [4.68, 7.841, 13.137], [6.325, 2.91, 15.086], [6.187, 8.285, 16.448], [2.844, 0.378, 12.063], [3.7, 10.128, 20.349], [9.506, 10.233, 10.523], [9.354, 9.871, 15.845], [8.225, 7.887, 15.297], [5.189, 1.36, 12.799], [5.868, 4.526, 18.017], [2.251, 7.911, 12.331], [1.218, 7.553, 13.93], [4.084, 2.941, 14.043], [7.249, 6.307, 19.082], [8.28, 5.236, 15.64], [4.887, 0.881, 10.178], [7.461, 1.648, 13.5], [2.151, 2.938, 12.732], [1.894, 7.313, 18.402], [7.272, 10.42, 16.402]]}, "structure_after_r2SCAN": {"cell_angstrom": [10.5, 10.5, 29.0], "elements": "O O O O O O Si O Si Si Si O O O O O Si Si Si O O O O O O Si Si Si O O O Si O O O O Si O O O O Si O O O O Si Si O O Si Si O O Si O O O O O Si Si Si Si O O O Si O O O Si O O Hf O O Hf Hf Hf O O O Hf O O O O Hf O O O Hf O O Hf O O O O Hf O Hf O O Hf O O O O O O Hf Hf Hf O Hf Hf O O O Hf Hf O Hf O O O Hf O Hf O O O O O O O O Hf Hf O O Hf O Ce O Ce O Ce O O O Ce O O O O Ga Ce Ga O O Ce O O O", "tags": "01000110010010111010110110011101111010000110111101110000110000011010101022221112112112212212212122211122122221112211111112221112121121212122221111111111111111111111111", "positions_angstrom": [[2.609, 7.785, 8.069], [6.208, 6.413, 11.294], [5.663, 5.964, 8.286], [4.306, 8.141, 6.121], [8.296, 1.01, 5.958], [7.691, 10.569, 12.291], [1.49, 4.057, 11.835], [8.242, 5.737, 7.281], [5.286, 4.387, 8.22], [9.108, 3.977, 11.351], [10.488, 8.053, 6.235], [6.395, 3.799, 7.211], [5.565, 9.432, 14.564], [2.153, 3.563, 5.501], [5.233, 4.164, 9.847], [1.28, 9.739, 9.237], [2.31, 6.82, 11.288], [8.825, 5.439, 5.795], [1.28, 8.167, 8.871], [3.838, 4.085, 7.558], [5.161, 9.576, 11.72], [1.628, 4.045, 10.18], [0.274, 1.742, 5.791], [1.278, 9.452, 14.567], [2.673, 5.666, 18.112], [6.728, 1.001, 6.288], [0.624, 3.317, 6.035], [4.607, 0.633, 11.701], [7.943, 6.889, 9.436], [8.155, 8.196, 11.586], [6.477, 1.127, 7.916], [5.828, 0.176, 9.065], [8.001, 2.998, 11.93], [7.069, 9.888, 9.769], [4.665, 4.693, 12.386], [6.797, 8.0, 7.305], [0.506, 3.339, 9.203], [1.538, 8.068, 5.717], [9.853, 0.628, 7.985], [2.889, 5.972, 6.046], [6.051, 10.086, 5.864], [9.567, 6.992, 15.349], [0.752, 1.782, 9.662], [4.785, 4.361, 5.141], [8.035, 3.251, 19.505], [1.224, 7.225, 10.173], [4.513, 6.361, 15.349], [0.098, 0.337, 9.372], [9.567, 6.902, 5.497], [9.53, 3.775, 9.769], [8.117, 9.739, 10.999], [7.796, 6.737, 11.012], [9.976, 4.324, 5.465], [4.895, 9.647, 8.185], [7.15, 6.618, 8.098], [6.222, 2.207, 5.304], [1.798, 5.598, 12.198], [3.782, 6.436, 10.66], [7.487, 4.775, 5.032], [0.604, 3.731, 7.589], [3.409, 4.463, 6.024], [5.507, 8.925, 6.867], [6.265, 3.812, 5.59], [4.977, 5.333, 10.976], [4.61, 4.781, 15.704], [0.049, 7.833, 7.887], [10.514, 6.782, 14.046], [2.859, 7.511, 6.486], [8.691, 5.541, 11.568], [9.984, 9.557, 5.886], [8.401, 3.182, 16.822], [9.77, 0.587, 6.378], [9.646, 4.626, 21.765], [2.653, 9.877, 21.772], [7.896, 11.291, 22.25], [4.396, 2.231, 23.779], [8.796, 8.899, 17.907], [4.399, 1.69, 18.52], [2.647, 4.331, 19.577], [6.148, 3.378, 23.353], [2.797, 2.884, 18.095], [4.441, 5.682, 20.068], [4.402, 9.922, 23.73], [1.158, 1.639, 18.179], [8.005, 8.54, 20.274], [2.649, 7.155, 21.962], [7.899, 7.482, 23.774], [11.169, 8.549, 19.519], [7.898, 6.041, 22.249], [2.649, 4.627, 21.768], [11.123, 3.356, 19.224], [6.151, 4.624, 21.766], [4.397, 11.29, 22.254], [9.697, 11.335, 18.147], [9.648, 9.875, 21.768], [7.085, 4.466, 16.259], [0.9, 7.481, 23.776], [6.147, 1.904, 21.964], [7.898, 2.232, 23.775], [0.985, 5.741, 20.113], [1.017, 6.944, 18.301], [4.441, 3.18, 19.918], [9.647, 3.378, 23.35], [4.399, 4.673, 23.724], [6.008, 2.785, 17.9], [2.65, 8.626, 23.354], [2.648, 1.905, 21.964], [0.898, 2.233, 23.777], [4.4, 7.48, 23.775], [5.809, 6.703, 14.367], [7.751, 5.771, 20.156], [4.426, 8.488, 19.918], [0.898, 11.292, 22.253], [4.398, 6.041, 22.248], [9.534, 9.826, 19.619], [2.783, 10.855, 18.151], [6.193, 4.268, 19.598], [4.424, 7.008, 18.503], [5.996, 10.67, 17.99], [9.535, 6.101, 18.443], [4.767, 7.411, 16.545], [6.149, 8.627, 23.35], [2.648, 3.378, 23.352], [0.897, 9.923, 23.728], [6.216, 9.544, 19.737], [6.374, 7.943, 18.394], [3.348, 1.694, 14.897], [9.648, 1.902, 21.962], [2.612, 9.553, 19.653], [6.146, 9.875, 21.765], [7.736, 1.614, 17.956], [7.777, 11.088, 19.956], [6.149, 7.153, 21.96], [9.822, 0.934, 14.104], [7.896, 9.924, 23.725], [0.918, 1.2, 16.237], [7.898, 4.675, 23.726], [3.217, 6.922, 14.516], [0.895, 4.674, 23.723], [0.898, 6.042, 22.25], [9.649, 8.627, 23.353], [9.649, 7.154, 21.962], [0.966, 11.043, 20.048], [9.576, 4.555, 19.731], [10.72, 7.388, 16.49], [1.695, 1.031, 13.82], [10.456, 3.696, 12.218], [4.895, 8.029, 12.964], [6.592, 3.238, 14.718], [6.652, 9.02, 16.203], [3.062, 0.535, 12.159], [4.444, 10.994, 20.145], [9.576, 10.266, 10.49], [9.976, 10.139, 15.944], [8.657, 8.388, 15.201], [5.428, 1.611, 12.722], [6.208, 5.379, 17.933], [2.497, 8.033, 12.349], [1.582, 7.717, 14.018], [4.43, 3.242, 13.966], [8.089, 7.251, 18.903], [8.467, 5.833, 15.699], [4.937, 1.01, 10.125], [7.774, 1.643, 13.617], [2.354, 3.097, 12.787], [2.708, 8.123, 18.203], [7.826, 10.985, 16.069]]}, "run_times": ["melt and quench of 2 cells with the learned potential PET-MAD, 64 runs (167 atoms): 2,063 to 5,001 s each on 4 vCPUs (AMD EPYC, Intel Xeon).", "r²SCAN relaxation, 128 runs (167 atoms): 434 to 13,799 s each on 16 vCPUs (AMD EPYC, Intel Xeon).", "HSE06 single point, 4 runs (167 atoms): 563 to 1,136 s each on 16 vCPUs (AMD EPYC, Intel Xeon)."]}